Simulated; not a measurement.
{"formula": "La5Pd2Sn", "space_group": "I4/mcm", "property": "magnetic ground state among collinear orders", "method": {"name": "r²SCAN", "program": "dft", "known_error": "On metals with no moment on V to Ni or in an f shell in our tests, it told rightly whether a magnet has a net moment or is an antiferromagnet in 4 of 7, gave moments to 7 of 18 that have no magnetic order, and made weak magnets' moments several times too large. Its competing phases and elements may have used any of our builds. Put on one zero, their energies agreed within 0.13 meV per atom in nine of ten, but about one magnetic run in fifty ended in another state."}, "notes": ["The moments are spins alone, and a site's is that within a sphere whose radius is about 0.4 of its atom's shortest bond.", "A label such as La1 counts that element's sites, in the structure's order.", "The values with spin–orbit coupling rest on a further run, with no atom moved and the spins started along c. All the others leave it out.", "The polarisation is averaged over about 0.1 eV."], "caution": "Some of these results are doubtful; see the notes after them.", "values": {"magnetic_order": "ferromagnetic", "kind_of_order_is_decided_in_this_method": false, "net_moment_μB_per_formula_unit": 0.76, "magnetisation_T": 0.037, "site_moments_μB": {"La1": -0.06, "La2": 0.07}, "spin_polarisation_at_fermi_level_percent": 18, "with_spin_orbit": {"net_spin_moment_μB_per_formula_unit": 0.9}, "without_it_on_the_same_k_points": {"net_spin_moment_μB_per_formula_unit": 0.9}, "list_of_orders": [{"order": "parallel spins", "energy_meV_per_magnetic_atom": 0}, {"order": "no moments", "energy_meV_per_magnetic_atom": 5.0}]}, "structure": {"cell": {"a": 8.273, "c": 14.006}, "sites": [["La", "4c", 0, 0, 0], ["La", "16l", 0.1577, 0.6577, 0.1412], ["Pd", "8h", 0.3658, 0.8658, 0], ["Sn", "4a", 0, 0, 0.25]], "relaxed_in": "r²SCAN", "starting_structure": "a calculated one from the Alexandria database"}, "ground_state": {"method": "r²SCAN", "program": "dft", "energy_above_hull_meV_per_atom": 16}, "notes_on_the_results": {"notes": ["By their coarse meshes of k-points, the list's energies can be several meV off.", "The magnetic order is undecided, since the lowest states are too close to rank with confidence. One of them has no moments, and the values are for another. DFT often gives a metal weak moments that the real one lacks, so this one's may not be real.", "This is the lowest state found from eight collinear starts. The list's distances and energies, per La, are from rougher runs with fewer k-points, on the structure relaxed from parallel spins. With the two compared states relaxed and with the full k-points, the best other state lies 2.1 meV per La higher."]}}